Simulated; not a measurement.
{"formula": "Li4MoO5", "space_group": "P-1", "property": "infrared spectrum", "method": {"name": "r²SCAN, from the harmonic vibrations at Γ and the Born charges", "program": "dft", "known_error": "In our tests of r²SCAN on 200 measured infrared and Raman lines of 41 crystals, half of the frequencies were within 1.6% and nine in ten within 7%, soft ones worst, but no intensity was compared with a measurement."}, "notes": ["By symmetry, the optical modes are 27Ag, seen in Raman spectra alone; and 30Au, seen in infrared spectra alone.", "Only a few kinds of bond are examined in naming a mode's motion, so it may also stretch others.", "The lines are at their harmonic, transverse frequencies. Stability away from Γ wasn't calculated. Intensities are areas, averaged over directions and for a mole of the formula as it's written. A relative one has the largest as 100, and is null where symmetry forbids the line. Only the main shares of the kinetic energy are given.", "The remaining notes are on the crystal's structure and ground state.", "A real form can lie above another if it is made at high pressure or temperature. DFT can also misrank two forms, as r²SCAN puts rutile above anatase, and hcp Co above bcc.", "In a wide-gap oxide of Ti, V, Nb, Ta, Mo or W, the gap in r²SCAN is typically 0 to 15% below the measured edge of absorption, by our tests."], "structure": {"cell": {"a": 5.045, "b": 5.111, "c": 7.652, "alpha": 107.93, "beta": 102.26, "gamma": 101.52}, "sites": [["Li", "1a", 0, 0, 0], ["Li", "1f", 0.5, 0, 0.5], ["Li", "2i", 0.0784, 0.1872, 0.703], ["Li", "2i", 0.1878, 0.3844, 0.3886], ["Li", "2i", 0.2809, 0.6046, 0.0986], ["Mo", "2i", 0.3979, 0.7678, 0.7824], ["O", "2i", 0.0755, 0.6069, 0.8447], ["O", "2i", 0.1696, 0.8125, 0.5753], ["O", "2i", 0.2759, 0.0129, 0.2479], ["O", "2i", 0.3688, 0.1782, 0.9595], ["O", "2i", 0.4504, 0.4259, 0.6614]], "relaxed_in": "r²SCAN", "starting_structure": "a measured one from the Crystallography Open Database"}, "values": {"infrared_active_lines": 30, "strongest_line_cm-1": 266, "its_intensity_km_per_mol": 885, "total_intensity_km_per_mol": 8299, "highest_polar_longitudinal_frequency_cm-1": 861, "lines": [{"frequency_cm-1": 82, "symmetry": "Ag", "relative_intensity": null, "raman_active": true, "kinetic_energy": "Mo 74%, O 17%"}, {"frequency_cm-1": 163, "symmetry": "Ag", "relative_intensity": null, "raman_active": true, "kinetic_energy": "Mo 66%, O 25%"}, {"frequency_cm-1": 167, "symmetry": "Au", "relative_intensity": 34, "raman_active": false, "kinetic_energy": "Li 86%"}, {"frequency_cm-1": 175, "symmetry": "Au", "relative_intensity": 36, "raman_active": false, "kinetic_energy": "Li 87%"}, {"frequency_cm-1": 180, "symmetry": "Ag", "relative_intensity": null, "raman_active": true, "kinetic_energy": "O 46%, Li 43%"}, {"frequency_cm-1": 226, "symmetry": "Au", "relative_intensity": 64, "raman_active": false, "kinetic_energy": "Li 57%, O 27%, Mo 16%"}, {"frequency_cm-1": 231, "symmetry": "Ag", "relative_intensity": null, "raman_active": true, "kinetic_energy": "Mo 44%, Li 40%, O 17%"}, {"frequency_cm-1": 237, "symmetry": "Au", "relative_intensity": 29, "raman_active": false, "kinetic_energy": "Li 49%, O 36%, Mo 16%"}, {"frequency_cm-1": 241, "symmetry": "Ag", "relative_intensity": null, "raman_active": true, "kinetic_energy": "O 42%, Li 35%, Mo 23%"}, {"frequency_cm-1": 257, "symmetry": "Au", "relative_intensity": 5, "raman_active": false, "kinetic_energy": "O 47%, Li 46%"}, {"frequency_cm-1": 259, "symmetry": "Ag", "relative_intensity": null, "raman_active": true, "kinetic_energy": "O 71%, Li 27%"}, {"frequency_cm-1": 265, "symmetry": "Ag", "relative_intensity": null, "raman_active": true, "kinetic_energy": "O 80%, Li 19%"}, {"frequency_cm-1": 266, "symmetry": "Au", "relative_intensity": 100, "raman_active": false, "kinetic_energy": "O 48%, Li 43%"}, {"frequency_cm-1": 271, "symmetry": "Au", "relative_intensity": 13, "raman_active": false, "kinetic_energy": "O 62%, Li 37%"}, {"frequency_cm-1": 278, "symmetry": "Au", "relative_intensity": 53, "raman_active": false, "kinetic_energy": "O 63%, Li 30%"}, {"frequency_cm-1": 281, "symmetry": "Au", "relative_intensity": 21, "raman_active": false, "kinetic_energy": "Li 58%, O 42%"}, {"frequency_cm-1": 294, "symmetry": "Ag", "relative_intensity": null, "raman_active": true, "kinetic_energy": "Li 51%, O 48%"}, {"frequency_cm-1": 301, "symmetry": "Ag", "relative_intensity": null, "raman_active": true, "kinetic_energy": "Li 49%, O 46%"}, {"frequency_cm-1": 303, "symmetry": "Au", "relative_intensity": 5, "raman_active": false, "kinetic_energy": "Li 69%, O 29%"}, {"frequency_cm-1": 320, "symmetry": "Ag", "relative_intensity": null, "raman_active": true, "kinetic_energy": "O 50%, Li 48%"}, {"frequency_cm-1": 329, "symmetry": "Au", "relative_intensity": 36, "raman_active": false, "kinetic_energy": "Li 55%, O 35%"}, {"frequency_cm-1": 333, "symmetry": "Ag", "relative_intensity": null, "raman_active": true, "kinetic_energy": "Li 68%, O 32%"}, {"frequency_cm-1": 335, "symmetry": "Au", "relative_intensity": 40, "raman_active": false, "kinetic_energy": "O 56%, Li 39%"}, {"frequency_cm-1": 337, "symmetry": "Au", "relative_intensity": 4, "raman_active": false, "kinetic_energy": "Li 60%, O 38%"}, {"frequency_cm-1": 340, "symmetry": "Ag", "relative_intensity": null, "raman_active": true, "kinetic_energy": "O 53%, Li 41%"}, {"frequency_cm-1": 357, "symmetry": "Au", "relative_intensity": 73, "raman_active": false, "kinetic_energy": "Li 61%, O 35%"}, {"frequency_cm-1": 358, "symmetry": "Ag", "relative_intensity": null, "raman_active": true, "kinetic_energy": "O 59%, Li 40%"}, {"frequency_cm-1": 377, "symmetry": "Ag", "relative_intensity": null, "raman_active": true, "kinetic_energy": "O 80%, Li 19%"}, {"frequency_cm-1": 378, "symmetry": "Au", "relative_intensity": 8, "raman_active": false, "kinetic_energy": "O 56%, Li 44%"}, {"frequency_cm-1": 384, "symmetry": "Ag", "relative_intensity": null, "raman_active": true, "kinetic_energy": "Li 53%, O 46%"}, {"frequency_cm-1": 394, "symmetry": "Au", "relative_intensity": 51, "raman_active": false, "kinetic_energy": "Li 70%, O 28%"}, {"frequency_cm-1": 394, "symmetry": "Ag", "relative_intensity": null, "raman_active": true, "kinetic_energy": "Li 74%, O 24%"}, {"frequency_cm-1": 402, "symmetry": "Au", "relative_intensity": 7, "raman_active": false, "kinetic_energy": "Li 70%, O 30%"}, {"frequency_cm-1": 409, "symmetry": "Au", "relative_intensity": 12, "raman_active": false, "kinetic_energy": "Li 71%, O 28%"}, {"frequency_cm-1": 416, "symmetry": "Au", "relative_intensity": 33, "raman_active": false, "kinetic_energy": "Li 71%, O 28%"}, {"frequency_cm-1": 421, "symmetry": "Ag", "relative_intensity": null, "raman_active": true, "kinetic_energy": "Li 91%"}, {"frequency_cm-1": 435, "symmetry": "Au", "relative_intensity": 29, "raman_active": false, "kinetic_energy": "Li 80%, O 20%"}, {"frequency_cm-1": 448, "symmetry": "Au", "relative_intensity": 13, "raman_active": false, "kinetic_energy": "O 50%, Li 49%"}, {"frequency_cm-1": 451, "symmetry": "Ag", "relative_intensity": null, "raman_active": true, "kinetic_energy": "Li 63%, O 36%"}, {"frequency_cm-1": 456, "symmetry": "Au", "relative_intensity": 18, "raman_active": false, "kinetic_energy": "Li 52%, O 45%"}, {"frequency_cm-1": 461, "symmetry": "Ag", "relative_intensity": null, "raman_active": true, "kinetic_energy": "O 77%, Li 18%"}, {"frequency_cm-1": 470, "symmetry": "Au", "relative_intensity": 15, "raman_active": false, "kinetic_energy": "O 60%, Li 36%"}, {"frequency_cm-1": 475, "symmetry": "Ag", "relative_intensity": null, "raman_active": true, "kinetic_energy": "Li 56%, O 38%"}, {"frequency_cm-1": 486, "symmetry": "Au", "relative_intensity": 7, "raman_active": false, "kinetic_energy": "O 76%, Li 20%"}, {"frequency_cm-1": 491, "symmetry": "Ag", "relative_intensity": null, "raman_active": true, "kinetic_energy": "O 89%"}, {"frequency_cm-1": 502, "symmetry": "Au", "relative_intensity": 4, "raman_active": false, "kinetic_energy": "Li 53%, O 42%"}, {"frequency_cm-1": 504, "symmetry": "Ag", "relative_intensity": null, "raman_active": true, "kinetic_energy": "O 97%"}, {"frequency_cm-1": 564, "symmetry": "Ag", "relative_intensity": null, "raman_active": true, "kinetic_energy": "O 89%", "motion": "stretches Mo–O"}, {"frequency_cm-1": 601, "symmetry": "Ag", "relative_intensity": null, "raman_active": true, "kinetic_energy": "O 75%, Mo 15%", "motion": "stretches Mo–O"}, {"frequency_cm-1": 606, "symmetry": "Au", "relative_intensity": 79, "raman_active": false, "kinetic_energy": "O 66%, Li 21%", "motion": "stretches Mo–O"}, {"frequency_cm-1": 644, "symmetry": "Au", "relative_intensity": 70, "raman_active": false, "kinetic_energy": "O 67%, Li 19%", "motion": "stretches Mo–O"}, {"frequency_cm-1": 669, "symmetry": "Au", "relative_intensity": 17, "raman_active": false, "kinetic_energy": "O 82%", "motion": "stretches Mo–O"}, {"frequency_cm-1": 699, "symmetry": "Ag", "relative_intensity": null, "raman_active": true, "kinetic_energy": "O 81%", "motion": "stretches Mo–O"}, {"frequency_cm-1": 725, "symmetry": "Ag", "relative_intensity": null, "raman_active": true, "kinetic_energy": "O 85%", "motion": "stretches Mo–O"}, {"frequency_cm-1": 742, "symmetry": "Au", "relative_intensity": 35, "raman_active": false, "kinetic_energy": "O 77%", "motion": "stretches Mo–O"}, {"frequency_cm-1": 796, "symmetry": "Au", "relative_intensity": 27, "raman_active": false, "kinetic_energy": "O 94%", "motion": "stretches Mo–O"}, {"frequency_cm-1": 822, "symmetry": "Ag", "relative_intensity": null, "raman_active": true, "kinetic_energy": "O 91%", "motion": "stretches Mo–O"}]}, "ground_state": {"method": "r²SCAN", "program": "dft", "energy_above_hull_meV_per_atom": 11, "magnetic_order": "none"}, "notes_on_the_results": {"notes": ["The Born charges, as means over directions and each element's atoms, are 1.15 for Li, 5.71 for Mo and −2.06 for O. A line's dipole needn't follow from the mean Born charges, since their principal values run from 0.40 to 1.73 for Li and from −3.51 to −1.14 for O.", "The remaining notes are on the crystal's structure and ground state.", "The crystal lies 11 meV per atom above another structure of this formula, one from OQMD in space group C2/c."]}, "run_times": {"this_property": ["r²SCAN DFPT Γ-point phonons, permittivity and Born charges with their ground state (20 atoms, 60 k-points, further k-points of its own for the field's response): 32 s on 16 vCPUs (AMD EPYC)."]}}